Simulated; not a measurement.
{"formula": "YVFe11", "space_group": "Imm2", "property": "relaxed structure and formation energy", "method": {"name": "r²SCAN", "program": "dft", "known_error": "On magnetic metals in our tests, it missed measured formation enthalpies by 0.08 eV per atom and volumes by 2% on average. Its competing phases and elements may have used any of our builds. Put on one zero, their energies agreed within 0.13 meV per atom in nine of ten, but about one magnetic run in fifty ended in another state."}, "notes": ["A learned potential took the relaxation's first steps, and DFT finished it. No distortion of lower symmetry was looked for, except any that an order of spins or orbitals brings, so the crystal may be unstable against one.", "The hull is built from a list of measured and predicted phases of these elements, in the same method. Most of those were relaxed by a learned potential and then loosely by DFT, which in a few left the potential's cell as it was.", "In our tests the cohesive energies of 22 transition metals missed by 0.4 eV per atom on average, and a compound carries its elements' errors in proportion.", "The states at the Fermi level are averaged over about 0.1 eV.", "A label such as Fe1 counts that element's sites, in the structure's order.", "The formation energy is relative to hcp Y (ferromagnetic in r²SCAN, unlike the real metal; the moments lower that metal by about 40 meV per Y atom), bcc V and ferromagnetic bcc Fe.", "Our list of phases has no other structure of this formula, so none was compared.", "The relaxed crystal is itself among the listed phases, one from the Materials Project.", "r²SCAN puts the magnetic metals Cr, Fe and Co too low in energy beside many of their compounds, so one that has been made can seem unstable, most of all where that element is among its competing phases. In our tests, the formation energies of CoSb, Co₂P, Zr₂Co, HfCo₂, FeGe, FeSi and Cr₃Si lay about 0.1 to 0.2 eV per atom above measured ones, but those of Pt's alloys with Cr or Fe (CrPt₃, FePt, FePt₃ and Fe₃Pt) lay about as far below.", "r²SCAN can give a metal moments that are too large, or that the real one lacks, and can choose the wrong order."], "values": {"formation_energy_eV_per_atom": -0.028, "energy_above_hull_meV_per_atom": 27, "cohesive_energy_eV_per_atom": 4.65, "band_gap_eV": 0.0, "states_at_fermi_level_per_eV_per_atom": 0.43, "unenhanced_sommerfeld_coefficient_mJ_per_K2_per_mol_of_atoms": 1.01, "density_g_per_cm3": 7.24, "volume_Å3_per_atom": 13.31, "magnetic_order": "ferrimagnetic", "kind_of_order_is_decided_in_this_method": true, "net_moment_μB_per_formula_unit": 24.93, "dimensions_of_bonding": 3, "is_polar": true, "nearest_neighbours_Å": {"V–Fe": 2.33, "Fe–Fe": 2.39, "Y–Fe": 3.0}, "neighbours": {"Y": "19 Fe at 3.00 to 3.27 Å and 1 V at 3.16 Å", "V": "13 Fe (1 at 2.33 and 12 at 2.63 to 2.93 Å) and 1 Y at 3.16 Å", "Fe1": "1 V at 2.33 Å, 12 Fe at 2.60 to 2.93 Å and 1 Y at 3.03 Å", "Fe2": "10 Fe at 2.43 to 2.68 Å and 2 Y at 3.08 Å [distorted icosahedron]", "Fe3": "8 Fe (4 at 2.44, 2 at 2.63 and 2 at 2.64 Å), 2 V at 2.67 Å and 2 Y at 3.13 Å [distorted icosahedron]", "Fe4": "9 Fe at 2.45 to 2.70 Å, 1 V at 2.70 Å and 2 Y at 3.00 Å [distorted icosahedron]", "Fe5": "11 Fe at 2.43 to 2.93 Å, 2 V at 2.93 Å and 1 Y at 3.01 Å", "Fe6": "9 Fe at 2.39 to 2.62 Å, 1 V at 2.63 Å and 2 Y at 3.19 and 3.27 Å [icosahedron]"}, "lowest_mixture_of_other_formulas": [{"formula": "VFe7", "space_group": "I4/mmm", "share_of_atoms": 0.615, "formation_energy_eV_per_atom": -0.08, "structure_is_from": "our own calculations"}, {"formula": "Y6Fe23", "space_group": "Fm-3m", "share_of_atoms": 0.372, "formation_energy_eV_per_atom": -0.017, "structure_is_from": "the Materials Project"}, {"formula": "Fe", "share_of_atoms": 0.013}], "energy_above_that_mixture_meV_per_atom": 27}, "structure": {"cell": {"a": 4.804, "b": 8.451, "c": 8.524}, "sites": [["Y", "2a", 0, 0, 0], ["V", "2a", 0, 0, 0.3712], ["Fe", "2a", 0, 0, 0.645], ["Fe", "2b", 0, 0.5, 0.2743], ["Fe", "2b", 0, 0.5, 0.7352], ["Fe", "4d", 0, 0.288, 0.5081], ["Fe", "4d", 0, 0.3561, 0.0082], ["Fe", "8e", 0.2513, 0.2511, 0.2555]], "relaxed_in": "r²SCAN", "before_relaxation": {"source": "a calculated one from the Materials Project", "space_group": "Imm2", "cell": {"a": 4.686, "b": 8.442, "c": 8.483}, "sites": [["Y", "2a", 0, 0, 0], ["V", "2a", 0, 0, 0.3746], ["Fe", "2a", 0, 0, 0.6423], ["Fe", "2b", 0, 0.5, 0.2762], ["Fe", "2b", 0, 0.5, 0.734], ["Fe", "4d", 0, 0.2759, 0.5055], ["Fe", "4d", 0, 0.3588, 0.0058], ["Fe", "8e", 0.25, 0.2495, 0.2542]]}}, "run_times": {"relaxation_and_ground_state": ["The learned potential PET-OMat, first guess at the structure, which DFT may not use (13 atoms): 9 s on 4 vCPUs (AMD EPYC).", "r²SCAN single point (13 atoms, 75 k-points, spin-polarised): 77 s on 4 vCPUs (AMD EPYC).", "r²SCAN single point, 2 runs (13 atoms, 256 k-points, spin-polarised, light settings): 51 to 72 s each on 16 vCPUs (AMD EPYC).", "r²SCAN relaxation, 2 runs (13 atoms, 256 k-points, spin-polarised): 35 s (6 steps) and 49 s (7 steps) on 16 vCPUs (AMD EPYC).", "r²SCAN single point (13 atoms, 256 k-points, light settings): 27 s on 4 vCPUs (AMD EPYC).", "r²SCAN single point, 53 runs (spin-polarised): from 13 s to 2.9 min (both of those: 13 atoms, 256 k-points, light settings) on 16 vCPUs, summing to 35 min.", "r²SCAN single point with band energies (13 atoms, 500 k-points, bands at 228 k-points, spin-polarised): 57 s on 16 vCPUs (AMD EPYC).", "Together these used 11 vCPU-hours."]}}